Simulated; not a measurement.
{"guest": "C", "face": "W(110)", "about": "C on the face and between the atoms under it. That bears on whether it gathers at the face of a growing film of W, or is buried in it.", "coverage": "1 C atom in the cell, or 1.8 on each nm²", "method": "Plane-wave PAW DFT in VASP 6.6.1, with its usual datasets at 450 eV. rev-vdW-DF2 made the structures, from the proposals of the learned potential PET-MAD. RPBE, BEEF-vdW and r²SCAN+rVV10 are single points on those, with all lengths scaled to each one's own lattice. The face is an ideal one, in a small cell with no other defect, and energies are electronic unless they say otherwise. The slab is W48, 11.1 Å thick with its lowest 16 atoms held, in a cell of 0.57 nm² by 24.7 Å. Its k-mesh is 3×3 for structures and 5×5 for energies, which are extrapolated from a Gaussian smearing of 0.2 eV, and have a dipole correction. The slab's runs have no spin, and each state was tested for a magnet from one start in rev-vdW-DF2. Against rev-vdW-DF2's, lengths are +0.8% in RPBE, +0.5% in BEEF-vdW, -0.1% in r²SCAN+rVV10. A depth is measured from the surface that a ball of radius 4 Å traces as it rolls over the film's nuclei. An atom is on the face where that is negative, shallow down to 2.15 Å, and deep from there to 4.3 Å.", "search": "PET-MAD relaxed 61 starts of the atom, on the face and under it, and found 7 minima that leave the other atoms on their sites. DFT relaxed the lowest few of each zone. A zone's state is the lowest that ended there. Any structure in which whole planes of the film had slid was set aside, even if lower, since these values are for the unfaulted film. PET-MAD then tried 6 bands between near minima, and 48 pushes of the atom. A top is the highest saddle that DFT converged on the lowest route that was found between two states, and was followed down on both sides. A route may begin at any site on the face whose depth is less than −0.8 Å, since moves along the face are taken to be easier. A lower state or route may exist, and a hop this near the face needn't have the bulk's barrier. Last, as a test, each buried state with a film atom over 0.6 Å off its clean site was shaken at random, by about 0.08 Å an atom, and relaxed again. One such shake can miss an unstable state.", "known_errors": ["Our check against measurements, mostly quoted ones, had only lone atoms in pure metals, with no halogen and only two on a lattice site. It added the interstitials' zero-point energies. For the deepest H's energy against the enthalpy of solution in the bulk, in 14 cases (H), rev-vdW-DF2 was off by a mean 0.11 eV (24% of their mean size), and by 21% in the changes between them, which met our mark. The first figure is 42% in RPBE, 52% in BEEF-vdW and 23% in r²SCAN+rVV10. For the face's state against the deepest, beside the enthalpy of segregation, in 15 cases (C, S, Si and H), rev-vdW-DF2 was off by a mean 0.29 eV (23% of their mean size), and by 56% in the changes between them, which missed our mark. The first figure is 25% in RPBE, 25% in BEEF-vdW and 30% in r²SCAN+rVV10. Those on a lattice site were off by 0.70 eV (50%) and 0.75 eV (79%), against measurements that we had marked beforehand as weak.", "For the barriers against measured ones, most of which are of diffusion in the bulk and were set beside the inner hop's, in 15 cases (C, H, N and O), rev-vdW-DF2 was off by a mean 0.24 eV (18% of their mean size), and by 34% in the changes between them, which missed our mark. The first figure is 17% in RPBE, 19% in BEEF-vdW and 19% in r²SCAN+rVV10.", "In random samples, the differences between a case's states and tops moved by a mean 0.01 eV (1% of their mean size) and at most 0.10 eV, in 174 cases, with two more k-points each way in rev-vdW-DF2. Lone atoms' formation energies then moved by a mean 0.01 eV (1% of their mean size) and at most 0.14 eV, in 171 cases. The Bader charges' grid wasn't tested.", "Our DFT code, a second code with its own datasets, differed on the energies between states and tops by a mean 0.02 eV (1% of their mean size) and at most 0.14 eV, in 122 cases, and in r²SCAN+rVV10 by a mean 0.02 eV (1% of their mean size) and at most 0.15 eV, in 122 cases. It didn't repeat the formation energies.", "On lattice sites, a larger slab moved those differences in rev-vdW-DF2 by a mean 0.11 eV (13% of their mean size) and at most 0.53 eV, in 18 cases, and the formation energies by a mean 0.09 eV (5% of their mean size) and at most 0.59 eV, in 20 cases.", "Between the atoms, a larger slab moved those differences in rev-vdW-DF2 by a mean 0.08 eV (4% of their mean size) and at most 0.37 eV, in 9 cases, and the formation energies by a mean 0.05 eV (4% of their mean size) and at most 0.20 eV, in 9 cases.", "With three times the starts, on the same potential, 1 of 119 states and 1 of 15 tops were new or over 0.05 eV lower."], "states": {"on the face": {"formation_energy_eV": {"from": "CH4 less 2 H2, in the gas", "rev-vdW-DF2": 0.85, "RPBE": 1.15, "BEEF-vdW": 0.89, "r²SCAN+rVV10": 0.93, "range": "0.30 eV, 31% of their mean size", "signs": "agree"}, "in_rev-vdW-DF2": {"depth_Å": -1.48, "height_over_the_clean_face's_outermost_atoms_Å": 1.13, "nearest_neighbours_Å": {"W": [2.0, 2.0, 2.43, 2.43]}, "bader_charge_e": -1.17, "largest_move_of_a_film_atom_Å": 0.1, "strain_energy_of_the_film_without_its_guests_on_the_structures_mesh_eV": 0.18, "wavenumbers_cm-1": "184 584 654", "it_and_its_neighbours_Å": "C 0.00 0.00 1.13; W -1.35 0.95 0.01; W 1.35 -0.96 0.01; W 1.26 1.78 0.08; W -1.26 -1.79 0.08"}}, "shallow": {"formation_energy_eV": {"from": "CH4 less 2 H2, in the gas", "rev-vdW-DF2": 2.06, "RPBE": 2.47, "BEEF-vdW": 2.22, "r²SCAN+rVV10": 2.32, "range": "0.41 eV, 18% of their mean size", "signs": "agree"}, "energy_over_that_on_the_face_eV": {"rev-vdW-DF2": 1.2, "RPBE": 1.32, "BEEF-vdW": 1.33, "r²SCAN+rVV10": 1.4, "range": "0.20 eV, 15% of their mean size", "signs": "agree"}, "in_rev-vdW-DF2": {"depth_Å": 0.65, "height_over_the_clean_face's_outermost_atoms_Å": -0.83, "nearest_neighbours_Å": {"W": [1.95, 2.03, 2.15, 2.16, 2.24, 2.24]}, "bader_charge_e": -1.49, "largest_move_of_a_film_atom_Å": 0.68, "strain_energy_of_the_film_without_its_guests_on_the_structures_mesh_eV": 1.76, "wavenumbers_cm-1": "518 548 872", "it_and_its_neighbours_Å": "C 0.00 0.00 -0.83; W -0.80 -1.13 0.54; W 0.80 1.13 -2.32; W 2.00 0.06 -0.02; W -0.61 1.90 -0.02; W 0.70 -1.71 -2.10; W -1.85 0.09 -2.10"}}, "deep": {"formation_energy_eV": {"from": "CH4 less 2 H2, in the gas", "rev-vdW-DF2": 2.84, "RPBE": 3.22, "BEEF-vdW": 2.99, "r²SCAN+rVV10": 3.2, "range": "0.38 eV, 12% of their mean size", "signs": "agree"}, "energy_over_that_on_the_face_eV": {"rev-vdW-DF2": 1.98, "RPBE": 2.07, "BEEF-vdW": 2.1, "r²SCAN+rVV10": 2.28, "range": "0.30 eV, 14% of their mean size", "signs": "agree"}, "in_rev-vdW-DF2": {"depth_Å": 3.03, "height_over_the_clean_face's_outermost_atoms_Å": -3.24, "nearest_neighbours_Å": {"W": [1.97, 1.97, 2.18, 2.18, 2.19, 2.19]}, "bader_charge_e": -1.54, "largest_move_of_a_film_atom_Å": 0.49, "strain_energy_of_the_film_without_its_guests_on_the_structures_mesh_eV": 1.84, "wavenumbers_cm-1": "544 565 958", "it_and_its_neighbours_Å": "C 0.00 0.00 -3.24; W 0.81 1.15 -4.61; W -0.78 -1.11 -1.82; W 0.66 -1.75 -4.36; W -1.87 0.04 -4.36; W -0.63 1.78 -2.13; W 1.89 0.00 -2.13"}}}, "barriers": {"rates": "By transition-state theory for one atom, at kT/h over the highest in free energy of the top and the two states, with no tunnelling or count of equivalent paths. Only that atom vibrates, harmonically and as in rev-vdW-DF2, with modes under 50 cm⁻¹ raised to that. At a top it has the two modes across its own motion.", "°C": [200, 300, 400], "from the face to the shallow state": {"route": "PET-MAD's route has 1 saddle.", "inward": {"barrier_eV": {"rev-vdW-DF2": 2.21, "RPBE": 2.27, "BEEF-vdW": 2.32, "r²SCAN+rVV10": 2.48, "range": "0.27 eV, 12% of their mean size"}, "rev-vdW-DF2_zero_point_change_to_the_top_eV": -0.01, "rev-vdW-DF2_prefactor_at_300_°C_per_s": "4.3e+12", "log10_rate_constant_per_s": {"rev-vdW-DF2": [-10.9, -6.8, -3.9], "RPBE": [-11.5, -7.3, -4.3], "BEEF-vdW": [-12.0, -7.7, -4.7], "r²SCAN+rVV10": [-13.8, -9.1, -5.9], "range": [2.9, 2.3, 2.0]}}, "outward": {"barrier_eV": {"rev-vdW-DF2": 1.01, "RPBE": 0.95, "BEEF-vdW": 0.99, "r²SCAN+rVV10": 1.09, "range": "0.14 eV, 14% of their mean size"}, "rev-vdW-DF2_zero_point_change_to_the_top_eV": -0.04, "rev-vdW-DF2_prefactor_at_300_°C_per_s": "8.9e+12", "log10_rate_constant_per_s": {"rev-vdW-DF2": [2.6, 4.4, 5.7], "RPBE": [3.2, 4.9, 6.1], "BEEF-vdW": [2.7, 4.6, 5.9], "r²SCAN+rVV10": [1.7, 3.7, 5.1], "range": [1.5, 1.2, 1.0]}}, "top_in_rev-vdW-DF2": {"depth_Å": -0.02, "height_over_the_clean_face's_outermost_atoms_Å": -0.34, "nearest_neighbours_Å": {"W": [1.99, 1.99, 2.02, 2.08]}, "bader_charge_e": -1.33, "largest_move_of_a_film_atom_Å": 0.44, "strain_energy_of_the_film_without_its_guests_on_the_structures_mesh_eV": 1.67, "wavenumbers_cm-1": "605 695", "it_and_its_neighbours_Å": "C 0.00 0.00 -0.34; W -1.09 1.61 0.08; W 1.88 -0.50 0.08; W -1.11 -1.58 0.24; W 0.44 0.62 -2.27"}, "minima_on_its_two_sides_in_rev-vdW-DF2": {"outer": {"is": "on the face", "depth_Å": -1.46, "eV_against_the_top_on_the_structures_mesh": -2.18}, "inner": {"is": "shallow", "depth_Å": 0.65, "eV_against_the_top_on_the_structures_mesh": -1.01}}}, "from the shallow state to the deep state": {"route": "PET-MAD's route has 2 saddles, of which DFT tried the highest 1.", "inward": {"barrier_eV": {"rev-vdW-DF2": 2.51, "RPBE": 2.46, "BEEF-vdW": 2.49, "r²SCAN+rVV10": 2.7, "range": "0.24 eV, 9% of their mean size"}, "rev-vdW-DF2_zero_point_change_to_the_top_eV": -0.03, "rev-vdW-DF2_prefactor_at_300_°C_per_s": "8.2e+12", "log10_rate_constant_per_s": {"rev-vdW-DF2": [-13.5, -8.9, -5.6], "RPBE": [-13.0, -8.4, -5.2], "BEEF-vdW": [-13.4, -8.7, -5.5], "r²SCAN+rVV10": [-15.6, -10.6, -7.1], "range": [2.6, 2.2, 1.9]}}, "outward": {"barrier_eV": {"rev-vdW-DF2": 1.73, "RPBE": 1.7, "BEEF-vdW": 1.72, "r²SCAN+rVV10": 1.82, "range": "0.12 eV, 7% of their mean size"}, "rev-vdW-DF2_zero_point_change_to_the_top_eV": -0.04, "rev-vdW-DF2_prefactor_at_300_°C_per_s": "8.7e+12", "log10_rate_constant_per_s": {"rev-vdW-DF2": [-5.1, -1.9, 0.3], "RPBE": [-4.8, -1.7, 0.5], "BEEF-vdW": [-5.0, -1.8, 0.4], "r²SCAN+rVV10": [-6.1, -2.7, -0.4], "range": [1.3, 1.0, 0.9]}}, "top_in_rev-vdW-DF2": {"depth_Å": 2.39, "height_over_the_clean_face's_outermost_atoms_Å": -2.68, "nearest_neighbours_Å": {"W": [1.99, 2.0, 2.0, 2.02]}, "bader_charge_e": -1.36, "largest_move_of_a_film_atom_Å": 0.36, "strain_energy_of_the_film_without_its_guests_on_the_structures_mesh_eV": 2.1, "wavenumbers_cm-1": "716 730", "it_and_its_neighbours_Å": "C 0.00 0.00 -2.68; W -1.07 -1.51 -1.95; W 1.84 -0.57 -2.14; W -1.15 1.55 -2.14; W 0.46 0.65 -4.54"}, "minima_on_its_two_sides_in_rev-vdW-DF2": {"outer": {"is": "shallow", "depth_Å": 2.01, "eV_against_the_top_on_the_structures_mesh": -1.39}, "inner": {"is": "deep", "depth_Å": 3.02, "eV_against_the_top_on_the_structures_mesh": -1.76}}}}, "run_times": ["rev-vdW-DF2 single points on a crystal at several volumes in VASP (1 atoms): 403 s on 16 vCPUs (AMD EPYC).", "RPBE single points on a crystal at several volumes in VASP (1 atoms): 21 s on 16 vCPUs (AMD EPYC).", "BEEF-vdW single points on a crystal at several volumes in VASP (1 atoms): 228 s on 16 vCPUs (Intel Xeon).", "r²SCAN+rVV10 single points on a crystal at several volumes in VASP (1 atoms): 94 s on 16 vCPUs (AMD EPYC).", "a search with the learned potential PET-MAD, 6 runs (48 to 49 atoms): 22 to 460 s each on 16 vCPUs (AMD EPYC).", "rev-vdW-DF2 relaxation of a slab in VASP, with the learned potential PET-MAD choosing the steps, 10 runs (48 to 49 atoms): 532 to 2,218 s each on 16 vCPUs (AMD EPYC, Intel Xeon).", "rev-vdW-DF2 single point on a slab in VASP, with Bader's charges by critic2, 7 runs (48 to 49 atoms): 610 to 1,158 s each on 16 vCPUs (AMD EPYC).", "RPBE, BEEF-vdW and r²SCAN+rVV10 single points on a slab in VASP, 6 runs (48 to 49 atoms): 2,260 to 4,063 s each on 16 vCPUs (AMD EPYC, Intel Xeon).", "rev-vdW-DF2 test for spin in VASP (48 atoms): 1,117 s on 16 vCPUs (AMD EPYC).", "rev-vdW-DF2 test for spin, force constants of a guest, and single point without it in VASP, 6 runs (49 atoms): 2,094 to 6,364 s each on 16 vCPUs (AMD EPYC).", "rev-vdW-DF2 search for a saddle in VASP, with the learned potential PET-MAD choosing the steps, 2 runs (49 atoms): 1,656 to 2,218 s each on 16 vCPUs (AMD EPYC).", "rev-vdW-DF2 relaxations from a saddle's two sides in VASP, with the learned potential PET-MAD choosing the steps, 2 runs (49 atoms): 2,423 to 2,819 s each on 16 vCPUs (AMD EPYC).", "rev-vdW-DF2 relaxation of a molecule, and its single points in four functionals, in VASP, 2 runs (2 to 5 atoms): 132 to 153 s each on 16 vCPUs (AMD EPYC)."]}